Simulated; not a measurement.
{"material": "amorphous SiO₂/largely crystalline HfO₂ with an oxide layer of 50% Na and 50% Tc, at 10.9×10¹⁴ cations/cm²", "family": "thinner and thicker dipole layers between amorphous silica and largely crystalline hafnia", "design": {"dopant": "Na", "codopant": "Tc", "share": 50, "cations": 12}, "added_cations_1e14_per_cm2": {"Na": 5.44, "Tc": 5.44}, "method": "Learned potentials made this structure. NEP89 quenched the two films, and PET-MAD relaxed them, and then, with every mass set to 25 u, melted the middle of the stack at 5000 K, held it at 3200 K for 4.5 ps, cooled it to 1400 K in 9 ps and then to 100 K, and relaxed it. r²SCAN at 500 eV (PAW, Γ point, dipole correction) then relaxed it for up to 12 steps, towards 0.12 eV/Å. Atoms tagged 0 stayed where the potentials put them, and those tagged 2 moved as one body. The undoped stacks' and crystalline oxides' values were calculated beforehand in the DFT code, with the same PAW files. A threshold shift is the vacuum step of a blank, which is the same stack with a layer of HfO₂, less this stack's. In trials with Tc alone, at eight cations a cell, no chain of bonds joined the silica to the hafnia in 8 of 11 cells. The shift of such a cell is that of two separate faces with the oxide between them, and not of a bonded gate stack. The blank's layer has as many cations as this one. What HSE06 adds to the blank is taken from a blank with eight. No cell was tested for whether bonds still join the silica to the hafnia.", "check_against_measurements": "At this dose the method failed its check. With La, Al and Y, mean shifts from the blank were 0.37 V off, where predicting no shift gives 0.29, though the three came out in the measured order. From the stack with no layer, which wasn't the check's zero, they were 0.20 V off. The measured values were interpolated or scaled from other doses, and the other elements and quantities are unchecked at this one. No measured shift was compared for Na. No measured shift was compared for Tc.", "limits": "There is no silicon channel, gate metal or fixed charge, and the layer was put at the interface by hand. The potentials have no explicit long-range electrostatics. PET-MAD's energies favour large dipoles more than r²SCAN's do, so it probably exaggerates differences between layers. The slab's free faces can set its gap. The melt's height is fixed by an assumed volume for each oxide, which the added thickness mostly repeats.", "note": "This is one small glass. Its step scatters from glass to glass by 0.6 to 1.2 V, depending on the layer, so only the mean of many is a prediction. A state's shares are as the DFT code divides it among the atoms, and another division would give other shares.", "zero_of_the_shifts": "The blank only adds HfO₂ to HfO₂, which should shift nothing, yet its vacuum step lies 0.41 ± 0.05 V from that of the stack with no layer, for an unknown cause. So the zero of these shifts is unsure by about that much, and those from the blank were mostly more negative than the measured ones.", "left_out_of_the_mean_because": "the gap was under 0.2 eV", "r2SCAN": {"vacuum_step_hafnia_less_silica_eV": 0.196, "slab_gap_eV": 0.026, "highest_filled_state_shares": {"Si": 0.0, "O": 0.96, "Hf": 0.04, "Tc": 0.0, "Na": 0.0}, "lowest_empty_state_shares": {"Si": 0.02, "O": 0.48, "Hf": 0.0, "Tc": 0.5, "Na": 0.0}, "threshold_shift_V": -1.919, "largest_force_left_eV_per_angstrom": 0.461, "dopants": {"Na": {"effective_coordination_number": 3.65, "oxygen_bond_angstrom": 2.35, "share_of_its_oxygens_on_Si": 0.18, "share_of_its_oxygens_on_Hf": 0.32}, "Tc": {"effective_coordination_number": 3.92, "oxygen_bond_angstrom": 1.717, "share_of_its_oxygens_on_Si": 0.12, "share_of_its_oxygens_on_Hf": 0.25}}, "Si_O_Si_bridges": 45, "oxygens_on_one_Si": 6, "O_O_bonds": 0}, "structure_from_the_learned_potentials": {"cell_angstrom": [10.5, 10.5, 32.0], "elements": "Si Si O O Si O O Si O Si Si Si O O O O Si Si O O O O Si O O O O O Si O Si O O O O O Si O Si O Si O O O O O O O O O Si O Si Si Si Si O Si O O O O O Si Si O O O O O O Si O O O O O O Hf O O O O O Hf O O Hf O Hf O O Hf O O O Hf Hf O Hf Hf O O Hf O O O O Hf Hf O Hf Hf Hf O O O O Hf O O O O O O O Hf O Hf Hf O O Hf O O O O Hf Hf Hf O Hf O O Tc O Tc O O Tc Tc O O O O O O Tc O O O O O Na Na O Na O O Na O O Na O O Tc O Na O O", "tags": "100111101110010111010010101001011010100111000111111010001110000100111010112212212112222221111121121222211212222121211112221111112122212121211122111111111111111111111111111111111111", "positions_angstrom": [[8.022, 4.628, 13.367], [10.06, 7.42, 6.252], [2.42, 7.739, 7.39], [4.886, 6.981, 11.408], [2.566, 9.249, 13.106], [0.717, 3.441, 9.443], [5.37, 4.59, 12.154], [6.4, 3.985, 6.798], [5.618, 9.572, 10.354], [2.459, 1.432, 11.894], [7.978, 2.409, 11.356], [7.18, 6.887, 5.946], [9.618, 8.591, 7.304], [7.703, 5.782, 16.781], [2.889, 2.609, 8.314], [0.522, 9.585, 9.885], [0.375, 3.335, 11.006], [7.585, 4.751, 9.48], [6.654, 5.325, 5.856], [0.224, 4.84, 11.581], [2.307, 5.9, 5.594], [6.117, 7.909, 5.215], [5.149, 5.512, 10.788], [0.992, 3.598, 6.788], [4.157, 4.546, 9.924], [8.722, 7.001, 5.386], [10.055, 7.393, 10.921], [6.251, 1.048, 8.362], [8.091, 9.01, 7.668], [9.304, 6.294, 18.801], [3.432, 8.661, 8.24], [2.362, 0.834, 10.423], [2.228, 0.387, 13.071], [0.709, 1.144, 8.236], [6.443, 5.81, 9.883], [4.889, 4.062, 7.368], [9.602, 5.901, 11.092], [2.571, 5.163, 8.069], [4.986, 8.916, 5.84], [1.612, 8.519, 12.009], [1.551, 0.11, 9.197], [9.696, 9.556, 12.372], [0.806, 8.001, 5.348], [0.138, 6.085, 7.013], [6.625, 2.439, 6.217], [8.373, 5.668, 12.156], [7.252, 1.008, 10.957], [2.371, 8.698, 14.548], [7.27, 3.46, 10.382], [9.041, 5.376, 9.668], [4.525, 8.522, 10.98], [2.778, 10.134, 8.233], [0.162, 8.866, 11.345], [1.266, 2.675, 8.123], [3.678, 4.028, 8.434], [6.469, 0.862, 6.737], [4.048, 9.195, 12.358], [8.097, 6.11, 15.206], [6.884, 5.442, 14.247], [7.447, 4.266, 7.997], [7.717, 10.283, 6.681], [4.834, 8.659, 7.446], [3.55, 8.438, 5.153], [6.706, 0.1, 9.69], [1.484, 5.181, 6.843], [7.299, 7.582, 7.431], [1.487, 2.708, 11.989], [7.872, 9.59, 9.164], [9.566, 2.379, 11.123], [5.354, 0.035, 5.812], [3.506, 8.193, 9.767], [2.321, 7.546, 5.775], [5.354, 9.592, 21.19], [7.808, 2.582, 21.275], [3.638, 4.37, 26.796], [6.084, 7.864, 26.843], [7.772, 0.816, 23.143], [6.403, 6.112, 25.031], [7.52, 0.864, 25.311], [2.551, 6.106, 21.277], [3.683, 6.109, 24.835], [2.549, 9.616, 21.246], [2.538, 7.876, 23.177], [8.937, 9.612, 24.834], [7.521, 4.363, 25.317], [8.891, 7.864, 26.792], [3.637, 0.865, 26.786], [2.272, 7.861, 25.313], [6.079, 0.86, 26.836], [1.256, 4.357, 21.543], [5.058, 0.899, 22.899], [0.114, 2.618, 21.188], [9.173, 9.617, 22.673], [1.381, 0.941, 19.211], [8.885, 0.866, 26.788], [5.333, 6.065, 21.116], [1.302, 7.9, 21.523], [10.185, 6.112, 26.42], [10.322, 7.876, 22.939], [2.272, 4.363, 25.317], [4.937, 9.61, 26.415], [6.402, 2.614, 25.029], [1.157, 9.613, 25.033], [6.569, 4.361, 21.534], [2.604, 2.694, 21.154], [6.082, 4.359, 26.847], [0.08, 6.126, 21.128], [8.931, 2.617, 24.835], [4.934, 6.111, 26.423], [2.269, 0.864, 25.316], [3.682, 2.62, 24.836], [9.192, 6.132, 22.708], [7.524, 7.862, 25.317], [3.939, 2.633, 22.677], [1.153, 6.112, 25.026], [10.317, 0.837, 22.932], [6.401, 0.793, 19.212], [7.78, 7.891, 23.163], [9.199, 2.59, 22.702], [8.889, 4.37, 26.793], [3.685, 9.61, 24.83], [1.152, 2.613, 25.026], [2.525, 0.907, 23.13], [5.052, 7.834, 22.95], [2.53, 4.339, 23.18], [10.294, 4.381, 22.964], [1.268, 0.861, 21.466], [9.319, 0.656, 18.116], [10.184, 9.612, 26.422], [3.949, 6.097, 22.697], [0.834, 7.86, 26.843], [0.828, 0.864, 26.844], [4.934, 2.613, 26.422], [5.077, 4.358, 22.966], [0.832, 4.36, 26.843], [7.783, 4.356, 23.182], [3.641, 7.863, 26.785], [3.948, 9.617, 22.686], [10.183, 2.613, 26.42], [6.502, 7.845, 21.507], [5.321, 2.682, 21.079], [6.502, 0.874, 21.443], [6.408, 9.611, 25.023], [8.931, 6.114, 24.834], [0.482, 0.717, 17.749], [6.572, 7.754, 19.246], [5.306, 0.843, 17.837], [7.19, 4.262, 19.303], [7.063, 3.06, 16.837], [7.852, 4.226, 17.736], [4.469, 3.434, 13.256], [4.066, 10.191, 18.021], [7.83, 9.59, 21.159], [3.121, 4.141, 13.962], [5.425, 2.762, 14.44], [4.526, 2.361, 17.706], [3.739, 7.664, 18.958], [0.495, 6.151, 18.712], [0.861, 9.712, 17.019], [6.135, 0.458, 16.418], [7.807, 6.122, 21.285], [9.133, 4.857, 14.604], [5.083, 5.413, 18.198], [0.553, 4.093, 15.69], [3.803, 3.709, 19.37], [9.478, 3.754, 17.765], [7.857, 8.58, 13.051], [7.802, 3.091, 12.866], [0.065, 9.615, 21.092], [2.984, 8.698, 16.609], [0.838, 6.087, 17.033], [1.164, 7.65, 19.26], [8.578, 9.111, 19.097], [8.58, 7.564, 14.954], [0.819, 1.967, 16.632], [5.199, 7.12, 18.318], [3.982, 2.094, 12.119], [0.044, 8.738, 14.669], [1.27, 4.68, 19.305], [5.267, 7.74, 16.735]]}, "structure_after_r2SCAN": {"cell_angstrom": [10.5, 10.5, 32.0], "elements": "Si Si O O Si O O Si O Si Si Si O O O O Si Si O O O O Si O O O O O Si O Si O O O O O Si O Si O Si O O O O O O O O O Si O Si Si Si Si O Si O O O O O Si Si O O O O O O Si O O O O O O Hf O O O O O Hf O O Hf O Hf O O Hf O O O Hf Hf O Hf Hf O O Hf O O O O Hf Hf O Hf Hf Hf O O O O Hf O O O O O O O Hf O Hf Hf O O Hf O O O O Hf Hf Hf O Hf O O Tc O Tc O O Tc Tc O O O O O O Tc O O O O O Na Na O Na O O Na O O Na O O Tc O Na O O", "tags": "100111101110010111010010101001011010100111000111111010001110000100111010112212212112222221111121121222211212222121211112221111112122212121211122111111111111111111111111111111111111", "positions_angstrom": [[8.093, 4.546, 13.35], [10.06, 7.42, 6.252], [2.42, 7.739, 7.39], [4.872, 6.994, 11.41], [2.531, 9.23, 13.112], [0.739, 3.446, 9.443], [5.327, 4.615, 12.176], [6.4, 3.985, 6.798], [5.59, 9.583, 10.309], [2.38, 1.402, 11.937], [7.965, 2.406, 11.335], [7.18, 6.887, 5.946], [9.618, 8.591, 7.304], [8.05, 5.512, 16.761], [2.889, 2.609, 8.314], [0.558, 9.524, 9.854], [0.377, 3.377, 11.002], [7.582, 4.764, 9.481], [6.654, 5.325, 5.856], [0.271, 4.905, 11.521], [2.307, 5.9, 5.594], [6.117, 7.909, 5.215], [5.132, 5.536, 10.783], [0.992, 3.598, 6.788], [4.152, 4.546, 9.928], [8.722, 7.001, 5.386], [9.95, 7.444, 10.993], [6.251, 1.048, 8.362], [8.091, 9.01, 7.668], [9.709, 5.825, 18.646], [3.432, 8.661, 8.24], [2.315, 0.839, 10.447], [2.165, 0.37, 13.127], [0.709, 1.144, 8.236], [6.424, 5.814, 9.873], [4.889, 4.062, 7.368], [9.584, 5.926, 11.078], [2.571, 5.163, 8.069], [4.986, 8.916, 5.84], [1.455, 8.537, 12.117], [1.543, 0.098, 9.198], [9.593, 9.803, 12.193], [0.806, 8.001, 5.348], [0.138, 6.085, 7.013], [6.625, 2.439, 6.217], [8.37, 5.537, 12.098], [7.242, 1.016, 10.928], [2.597, 8.566, 14.518], [7.252, 3.476, 10.381], [9.033, 5.416, 9.637], [4.518, 8.53, 10.953], [2.778, 10.134, 8.233], [0.067, 8.934, 11.345], [1.266, 2.675, 8.123], [3.678, 4.028, 8.434], [6.469, 0.862, 6.737], [3.947, 9.253, 12.252], [8.34, 5.971, 15.209], [7.052, 5.396, 14.297], [7.447, 4.266, 7.997], [7.717, 10.283, 6.681], [4.834, 8.659, 7.446], [3.55, 8.438, 5.153], [6.705, 0.092, 9.684], [1.484, 5.181, 6.843], [7.299, 7.582, 7.431], [1.447, 2.712, 12.019], [7.871, 9.585, 9.157], [9.552, 2.451, 11.102], [5.354, 0.035, 5.812], [3.502, 8.156, 9.748], [2.321, 7.546, 5.775], [5.79, 9.289, 21.002], [8.248, 2.257, 21.129], [4.106, 4.058, 26.62], [6.551, 7.552, 26.667], [8.239, 0.492, 22.968], [6.871, 5.8, 24.855], [7.988, 0.552, 25.135], [2.989, 5.802, 21.095], [4.15, 5.797, 24.659], [2.991, 9.305, 21.062], [3.002, 7.566, 22.989], [9.405, 9.3, 24.658], [7.988, 4.051, 25.141], [9.359, 7.552, 26.616], [4.105, 0.553, 26.61], [2.74, 7.549, 25.137], [6.546, 0.548, 26.66], [1.714, 4.04, 21.367], [5.526, 0.586, 22.74], [0.558, 2.303, 21.005], [9.631, 9.302, 22.506], [1.91, 0.675, 19.037], [9.353, 0.554, 26.612], [5.767, 5.745, 20.935], [1.752, 7.593, 21.341], [10.653, 5.8, 26.244], [10.784, 7.559, 22.747], [2.74, 4.051, 25.141], [5.404, 9.298, 26.239], [6.87, 2.302, 24.853], [1.625, 9.301, 24.857], [7.012, 4.039, 21.383], [3.052, 2.374, 20.981], [6.55, 4.047, 26.671], [0.524, 5.803, 20.916], [9.398, 2.305, 24.659], [5.402, 5.799, 26.247], [2.736, 0.552, 25.139], [4.149, 2.308, 24.66], [9.639, 5.817, 22.522], [7.991, 7.55, 25.14], [4.394, 2.314, 22.506], [1.62, 5.8, 24.85], [10.783, 0.528, 22.773], [7.013, 0.458, 19.001], [8.242, 7.568, 22.977], [9.664, 2.283, 22.532], [9.357, 4.058, 26.617], [4.152, 9.298, 24.654], [1.619, 2.301, 24.85], [2.994, 0.593, 22.949], [5.513, 7.522, 22.769], [2.997, 4.029, 22.992], [10.766, 4.076, 22.782], [1.715, 0.554, 21.316], [9.847, 0.411, 17.87], [10.652, 9.299, 26.246], [4.394, 5.786, 22.52], [1.301, 7.548, 26.667], [1.296, 0.552, 26.668], [5.402, 2.3, 26.246], [5.539, 4.038, 22.795], [1.3, 4.048, 26.667], [8.254, 4.054, 23.001], [4.109, 7.551, 26.609], [4.396, 9.305, 22.508], [10.65, 2.301, 26.244], [6.943, 7.528, 21.335], [5.768, 2.349, 20.888], [6.961, 0.551, 21.305], [6.876, 9.299, 24.847], [9.399, 5.802, 24.658], [1.024, 0.432, 17.576], [6.933, 7.408, 19.05], [5.954, 0.371, 17.614], [7.783, 3.83, 19.191], [7.404, 2.79, 16.681], [8.289, 3.886, 17.581], [4.437, 3.445, 13.256], [4.845, 9.601, 17.841], [8.262, 9.267, 20.999], [3.108, 4.214, 13.942], [5.392, 2.826, 14.46], [5.012, 1.788, 17.463], [4.111, 7.096, 18.706], [0.901, 5.829, 18.567], [1.424, 9.387, 16.949], [6.847, 0.033, 16.198], [8.244, 5.8, 21.093], [9.308, 4.72, 14.482], [5.661, 4.92, 18.105], [0.846, 3.772, 15.508], [4.291, 3.154, 19.166], [9.901, 3.392, 17.402], [8.326, 9.24, 13.897], [7.753, 3.022, 12.862], [0.497, 9.326, 20.904], [3.518, 8.319, 16.489], [1.228, 5.839, 16.858], [1.486, 7.372, 19.095], [9.024, 8.976, 18.96], [8.928, 7.408, 15.071], [1.437, 1.638, 16.43], [5.629, 6.637, 18.143], [3.92, 2.074, 12.193], [0.65, 7.801, 15.23], [1.704, 4.364, 19.098], [5.707, 7.178, 16.529]]}, "run_times": ["melt and quench of 2 cells with the learned potential PET-MAD, 64 runs (180 atoms): 3,535 to 6,091 s each on 4 vCPUs (AMD EPYC).", "r²SCAN relaxation, 128 runs (180 atoms): 208 to 1,401 s each on 16 vCPUs (AMD EPYC, Intel Xeon).", "HSE06 single point (180 atoms): 2,008 s on 16 vCPUs (AMD EPYC)."]}